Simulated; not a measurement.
{"formula": "AlSnS2", "space_group": "P3m1", "property": "plasma frequency and Fermi velocity", "method": {"name": "r²SCAN+rVV10", "program": "The DFT code and BoltzTraP2 26.3.1", "known_error": "In our tests on 28 metals, its plasma frequencies missed the measured ones by 13% in the median and were mostly too high, most of all in the magnets Fe and FeSn, at 1.7 and 2.6 times the measured."}, "notes": ["BoltzTraP2 interpolated the bands from 303 irreducible k-points. The sums over the Fermi surface are at 300 K, without spin–orbit coupling. The plasma frequency is Drude's, unscreened. All electrons are taken to have one mean free path λ, which isn't calculated. Correlations that make electrons heavier are left out."], "structure": {"cell": {"a": 3.46, "c": 7.983}, "sites": [["Al", "1a", 0, 0, 0], ["Sn", "1b", "1/3", "2/3", 0.4933], ["S", "1b", "1/3", "2/3", 0.1724], ["S", "1c", "2/3", "1/3", 0.8415]], "relaxed_in": "r²SCAN+rVV10", "starting_structure": "a calculated one from the Alexandria database"}, "values": {"plasma_frequency_eV": 3.89, "rms_fermi_velocity_1e5_m_per_s": 9.61, "resistivity_times_mean_free_path_1e-16_ohm_m2": 32.2, "lowest_plasma_frequency_eV": 1.65, "highest_plasma_frequency_eV": 4.62, "resistivity_times_mean_free_path_along_best_axis_1e-16_ohm_m2": 23.0, "resistivity_times_mean_free_path_along_worst_axis_1e-16_ohm_m2": 162}, "ground_state": {"method": "r²SCAN+rVV10", "program": "dft", "energy_above_hull_meV_per_atom": 79, "magnetic_order": "none"}, "notes_on_the_results": {"notes": ["The plasma frequency is 4.62 eV in the ab plane and 1.65 along c, with a root mean square of 3.89. On their own k-mesh, these sums have 0.13 states per eV and atom at the Fermi level.", "The resistivity times λ is 23.0 × 10⁻¹⁶ Ω m² in the ab plane and 162 along c, with a harmonic mean of 32.2."]}, "run_times": {"this_property": ["r²SCAN+rVV10 single point with band energies, 3 runs (4 atoms, 605 k-points): from 13 s (bands at 320 k-points) to 15 s (bands at 303 k-points) on 4 vCPUs (Intel Xeon), summing to 42 s.", "BoltzTraP2, band interpolation and Boltzmann transport, 2 runs (4 atoms, 4 bands): 13 s (303 irreducible k-points) and 15 s (119 irreducible k-points) on 4 vCPUs (Intel Xeon).", "Together these used 4.7 vCPU-minutes."]}}